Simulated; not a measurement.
{"material": "amorphous Hf₅₇La₄₃ oxynitride with 28% N", "nominal_atomic_percent": {"Hf": 22.22, "La": 16.76, "N": 17.09, "O": 43.94}, "how_its_cells_were_made": "The learned potential PET-MAD-S 1.6 cooled 6 melts of about 100 atoms (starting temperature 4300 to 4500 K) at 95 to 99 K/ps, with its pressure corrected to DFT's, to 45% of their starting temperature, and then to 300 K in a few ps. VASP, in r²SCAN+rVV10 without spin, then relaxed each glass's atoms and volume at 0 K. Springs kept the hot anions from pairing. So fast a quench leaves more disorder than a real glass has, and the composition may really crystallise or unmix.", "cell": "Number 5 of 6. One cell's values scatter about the glass's.", "atoms_in_the_cell": {"Hf": 24, "La": 16, "N": 18, "O": 45}, "structure": {"method": "A learned potential's quench, last relaxed in r²SCAN+rVV10 by our DFT code.", "cubic_cell_side_angstrom": 11.454, "positions_angstrom": {"Hf": [[8.73, 2.92, 10.42], [1.65, 2.89, 6.07], [11.31, 9.08, 3.63], [6.34, 8.2, 3.78], [0.46, 6.13, 6.25], [3.68, 7.89, 10.2], [6.13, 7.64, 0.9], [3.81, 6.49, 7.28], [6.44, 1.67, 0.97], [2.27, 4.32, 8.98], [0.96, 9.57, 10.99], [3.95, 4.8, 0.27], [11.19, 6.15, 9.49], [9.45, 6.41, 4.09], [10.71, 0.39, 5.5], [5.67, 3.05, 9.12], [6.85, 6.32, 6.33], [5.52, 9.17, 6.65], [8.46, 0.28, 7.85], [4.97, 3.77, 6.14], [4.78, 0.75, 7.09], [2.49, 0.15, 5.1], [11.37, 1.02, 8.59], [0.25, 3.62, 11.36]], "La": [[3.83, 10.08, 1.77], [11.4, 0.65, 1.52], [6.67, 4.17, 3.07], [1.63, 9.35, 7.27], [8.87, 3.6, 6.88], [3.21, 6.48, 3.98], [5.98, 10.88, 10.06], [8.99, 5.67, 0.94], [10.98, 3.46, 3.68], [7.12, 6.45, 9.33], [8.91, 9.64, 0.26], [0.93, 6.7, 1.3], [9.32, 8.63, 6.8], [7.86, 0.0, 3.68], [2.77, 1.17, 10.68], [3.53, 2.45, 2.84]], "N": [[5.53, 5.3, 7.57], [1.24, 5.29, 10.61], [9.94, 4.72, 10.34], [7.11, 8.14, 7.49], [10.26, 10.92, 7.38], [5.03, 6.39, 11.1], [9.4, 1.9, 8.66], [0.24, 11.24, 10.15], [4.77, 0.57, 0.53], [1.26, 0.92, 6.9], [7.84, 7.58, 11.3], [3.07, 4.26, 7.05], [2.21, 7.18, 6.19], [6.05, 2.4, 7.22], [5.17, 7.37, 5.48], [3.73, 10.51, 6.36], [0.83, 10.48, 4.75], [3.84, 3.55, 10.07]], "O": [[10.93, 2.54, 5.93], [3.7, 1.97, 5.73], [6.36, 10.98, 7.52], [8.21, 10.59, 9.62], [11.22, 4.63, 1.57], [10.23, 5.1, 5.38], [6.92, 6.48, 2.43], [2.94, 6.33, 9.07], [7.96, 7.41, 4.84], [10.2, 1.16, 3.52], [7.88, 0.26, 1.13], [1.58, 2.03, 4.21], [3.52, 0.2, 3.4], [1.51, 7.97, 3.18], [1.59, 2.42, 0.99], [4.49, 4.23, 4.18], [7.78, 3.46, 0.77], [6.98, 4.46, 5.4], [10.29, 2.16, 0.08], [2.82, 5.27, 1.86], [8.57, 0.97, 5.88], [7.37, 4.09, 9.33], [1.94, 10.9, 0.77], [4.41, 8.28, 8.25], [6.36, 1.81, 3.01], [4.68, 7.96, 2.64], [6.82, 1.78, 10.29], [6.41, 9.87, 4.87], [2.48, 8.21, 0.32], [8.57, 5.91, 7.4], [2.3, 9.35, 9.5], [0.42, 4.92, 7.9], [11.16, 7.83, 10.78], [10.18, 7.28, 2.47], [11.22, 7.5, 7.81], [11.03, 9.78, 1.62], [7.03, 9.25, 2.15], [5.06, 9.09, 11.22], [10.86, 7.6, 5.09], [1.06, 2.65, 9.5], [4.42, 0.98, 8.99], [9.64, 10.03, 4.56], [8.98, 4.71, 3.14], [1.27, 4.68, 4.93], [5.08, 3.53, 1.26]]}}, "density": {"method": "The volume that VASP's r²SCAN+rVV10 gave after the learned potential's quench.", "known_error": "It was 4% from the measured density (root mean square) in 45 oxide glasses and dense films.", "g_per_cm3": 8.26}, "thermal_conductivity": {"method": "Calculated by the harmonic theory of Allen and Feldman, in r²SCAN+rVV10 without spin, by our plane-wave PAW DFT code. That relaxed the cell's atoms again at its volume, to 0.003 eV/Å, and found its force constants by perturbation theory, at 500 eV and Γ. They were interpolated to 4×4×4 wavevectors, with the long-ranged forces of the Born charges. A mode's diffusivity sums its couplings to the others by the heat flux, and we gave that sum's delta function a Gaussian's standard deviation of 0.94 meV, which is four spacings of the lower half of the modes. The modes have Bose–Einstein statistics, and the structure is frozen at every temperature. Anharmonicity, the long free paths of sound waves, any electrons' heat and a film's interfaces are left out.", "known_error": "It usually reads low, and it failed its check on films. For about 55 bulk oxide glasses at room temperature, it gave a median 0.8 of the measured value, and 0.65 to 1.1 for eight in ten. About a quarter of those were measured as diffusivities, which we multiplied by our own heat capacities. For 19 oxide and nitride films the median was 0.8 too, but that range was 0.5 to 1.6, and it predicted the changes between one laboratory's films no better than assuming none. In–Zn and In–Ga–Zn oxides read 0.45 to 0.75, and no oxide of Hf or Zr could be checked. Other temperatures are nearly unchecked, and the cold values can be much lower still, as Si₃N₄'s was at 100 K.", "at_300_k_w_per_m_k": 0.731, "along_x_y_and_z_at_300_k_w_per_m_k": [0.677, 0.732, 0.784], "by_temperature_w_per_m_k": {"100 K": 0.4, "150 K": 0.529, "200 K": 0.622, "250 K": 0.687, "300 K": 0.731, "400 K": 0.785, "500 K": 0.814, "600 K": 0.831}}, "dielectric_response": {"method": "Perturbation theory in r²SCAN+rVV10 by our DFT code, on a shifted 2×2×2 mesh, with the ions' part from the harmonic modes at Γ. One soft mode can dominate that part in a cell.", "known_error": "These weren't themselves checked against measurements. In 356 oxide cells both constants were a median 2% above those of a method in VASP, whose static constant erred by about 25% against measured oxides. That one was 1.6 to 1.8 times too high for five of nine films with much La or Zr, and only 0.4 to 0.6 of the four highest measured constants, those of Nb₂O₅, SrTa₂O₆, LaLuO₃ and a bismuth borate.", "electronic_dielectric_constant": 5.14, "static_dielectric_constant": 25.1, "mean_born_charges_e": {"Hf": 4.64, "La": 4.27, "N": -3.24, "O": -2.7}}, "run_times": ["r²SCAN+rVV10 relaxation, perturbation theory with a field and Allen–Feldman sums in our DFT code (103 atoms): 1,066 s on 16 vCPUs (AMD EPYC)."]}